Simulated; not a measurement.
{"formula": "KSb2O4(PO4)", "space_group": "C2/c", "property": "band gap under pressure", "method": {"name": "r²SCAN, from cells of slightly less and more volume with the shape and atoms relaxed, at 0 K", "program": "dft", "known_error": "In our tests of r²SCAN on nine mostly stiff crystals without moments, the gap's dE/d ln V was on average 1.0 eV from the measured one and its dE/dP 7 meV per GPa, though a soft crystal's error per GPa can be many times that."}, "notes": ["The slopes leave out spin–orbit coupling, which can change them.", "The remaining notes are on the crystal's structure and ground state.", "The gap in r²SCAN is typically 20 to 30% too narrow, by our tests."], "structure": {"cell": {"a": 12.338, "b": 7.111, "c": 15.078, "beta": 95.81}, "sites": [["K", "8f", 0.0282, 0.1209, 0.3843], ["Sb", "8f", 0.1768, 0.3686, 0.9369], ["Sb", "8f", 0.2483, 0.3729, 0.2533], ["P", "8f", 0.1011, 0.3871, 0.606], ["O", "8f", 0.0149, 0.3672, 0.9381], ["O", "8f", 0.1111, 0.4497, 0.1736], ["O", "8f", 0.1279, 0.1989, 0.6537], ["O", "8f", 0.1616, 0.1804, 0.8421], ["O", "8f", 0.1659, 0.4224, 0.3547], ["O", "8f", 0.1667, 0.1669, 0.0285], ["O", "8f", 0.1757, 0.4212, 0.5322], ["O", "8f", 0.1843, 0.1219, 0.2472]], "relaxed_in": "r²SCAN", "starting_structure": "a calculated one from the Materials Project"}, "values": {"gap_slope_with_pressure_meV_per_GPa": 86.5, "gap_slope_with_log_volume_eV": -6.95, "least_direct_gap_slope_with_log_volume_eV": -7.51, "hydrostatic_bulk_modulus_GPa": 80.3}, "ground_state": {"method": "r²SCAN", "program": "dft", "energy_above_hull_meV_per_atom": 0, "band_gap_eV": 3.29, "band_gap_with_spin_orbit_eV": 3.3, "magnetic_order": "none"}, "notes_on_the_results": {"notes": ["With 2% less and more volume (steps of 0.02 in ln V), and the shape and atoms relaxed, the pressure changes by +1.65 and −1.56 GPa, which is a bulk modulus of 80.3 GPa. Each 1% of volume changes a by 0.56%, b by 0.20% and c by 0.27%, and the angles too.", "The r²SCAN gap changes by +134 meV when squeezed and by −144 meV when stretched, so dE/d ln V is −6.95 eV and dE/dP is 86.5 meV per GPa.", "The least direct gap changes by +146 meV when squeezed and by −154 meV when stretched, so its dE/d ln V is −7.51 eV and its dE/dP is 93.5 meV per GPa."]}, "run_times": {"this_property": ["r²SCAN relaxation in a fixed cell, 7 runs (48 atoms, 72 k-points): from 42 s (3 steps) to 2.2 min (6 steps) on 16 vCPUs, summing to 9.4 min.", "r²SCAN single point with band energies, 3 runs (48 atoms, 16 k-points, bands at 31 k-points): 17 to 28 s each on 16 vCPUs, summing to 64 s.", "Together these used 2.8 vCPU-hours."]}}